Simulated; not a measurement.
{"property": "binding energies and charge levels of a defect pair", "host": "4H-SiC", "formula": "SiC", "space_group": "P6_3mc", "defect": "Mg on a site of Si next to Si on a site of C", "symbol": "Mg_Si–Si_C", "method": "The defects' values and the gaps are calculated by DFT, and not measured. The main ones are the hybrid HSE06's, with r²SCAN's beside them where those were obtained. The program is the DFT code, a plane-wave PAW code, at 420 eV, with one mean-value k-point in each supercell. In every functional the cell is held at r²SCAN's lattice, and the host's sites and the distances between them are r²SCAN's. At each charge r²SCAN relaxed many starts in the small cell (sites, bonds made or broken, spins and random moves), and the best of those in the main cell. HSE06 then relaxed the best few at the charges that might be stable, with further starts where a carrier might settle on one atom. In the main cell the lowest states' energies add r²SCAN's change from that k-point to a 2×2×2 mesh. Charged cells have Kumagai and Oba's correction (Phys. Rev. B 89, 195205), by our own code, with the static permittivity. Band edges are the perfect crystal's in the same functional, a hybrid's from a coarse mesh plus r²SCAN's change to a fine one, and they aren't shifted to the measured gap. As a check of the size, r²SCAN's lowest structures were relaxed again in the large cell. There is no spin–orbit coupling, dispersion term or vibrational energy. Each run's spin is collinear and fixed. Open shells with no net spin were tried only on dangling bonds in a covalent crystal, or where some moments had turned over by themselves. Holes on separate anions were mostly tried only with parallel spins, so their net spin is undecided.", "known_error": "Against 60 measured levels of pairs, most of them in Si and none a deep one in an oxide, this method's HSE06 missed by 0.09 eV on average and by at most 0.42, so close levels or spins may be in the wrong order, and 14 of the 60 came out metastable or at or beyond a band's edge. Against 18 measured binding energies HSE06 missed by 0.21 eV on average and by at most 0.74, nearly always binding too strongly. Other functionals' values weren't checked against measurements. Levels in wide-gap oxides and nitrides are probably less sure, since they move with the share of exact exchange. The large cell moved about 95% of r²SCAN's levels and bindings by 0.09 eV or less, though it tends to move a layered host's further. Searching 61 defects again, with three times the random moves, found a lower state in HSE06 for 5 of them, by 0.2 to 0.5 eV, and at 7 of 183 stable charges.", "definitions": "The two parts are nearest neighbours of their kinds of site, and an interstitial lies beside its partner or on an atom beside it. A binding energy is the separate parts' energy less the pair's, so it's positive where they attract. At a fixed charge the parts share it in the cheapest way that their counted states allow, which may leave a hole (h⁺) or an electron (e⁻) to the crystal. At a given Fermi level each has its own stable charge, and electrons come and go at that level. A neutral defect is the lowest of its neutral state and its charged ones with their carriers given to the crystal, at the band's edge or self-trapped. Each charge has the lowest sites, shape and spin that were found for it, so a level may join states on unlike sites. Levels are thermodynamic. Stable charges, structures and unlabelled values are HSE06's. A level at or just beyond an edge is of a localised state, and may lie inside the real gap, above all where HSE06's is too narrow. Another functional's values are for the same charges, from its own valence band, and may lie outside its own gap. They're left out where no such state was obtained in it, or its lowest isn't counted. A state isn't counted if a carrier has over 30% of its weight spread on the far half of the atoms, so shallow, hydrogen-like levels are missing, and such a donor or acceptor shows as charged across the gap. Nor is one in which the host breaks down at an extreme charge, by joining its anions with more holes than the parts bring or by further atoms leaving their sites, though most that have a milder charge's shape do count, as do most pairs with v_O at +2. Such states weren't searched in full. A state's energy is its cell's less the perfect cell's, with its electrons exchanged at the valence band's top and no reservoir for its atoms. Its nearest atoms are in Å from its middle. An atom's moment is the spin in its share of the cell, which can be a neighbour's dangling bond's. A small v is a vacancy.", "notes_with_values_in_HSE06_unless_they_name_another_method": ["Some of these results are doubtful; see the notes after them."], "band_gap_eV": {"HSE06": 3.14, "r2SCAN": 2.6}, "binding_energies": {"at_fixed_charge": [{"reaction": "Mg_Si(+1) + Si_C(+1) + 2 h⁺ → Mg_Si–Si_C(+4)", "binding_eV": {"HSE06": 4.88}}, {"reaction": "Mg_Si(+1) + Si_C(+1) + h⁺ → Mg_Si–Si_C(+3)", "binding_eV": {"HSE06": 4.2}}, {"reaction": "Mg_Si(0) + Si_C(0) → Mg_Si–Si_C(0)", "binding_eV": {"HSE06": 1.61, "r2SCAN": 1.41, "r2SCAN_in_the_large_cell": 1.48}}, {"reaction": "Mg_Si(-1) + Si_C(0) → Mg_Si–Si_C(-1)", "binding_eV": {"HSE06": 0.82, "r2SCAN": 0.72, "r2SCAN_in_the_large_cell": 0.78}}, {"reaction": "Mg_Si(-2) + Si_C(0) → Mg_Si–Si_C(-2)", "binding_eV": {"HSE06": -0.4, "r2SCAN": -0.43, "r2SCAN_in_the_large_cell": -0.41}}], "by_fermi_level_in_HSE06": [{"fermi_level": "the valence band's top", "reaction": "Mg_Si(+1) + Si_C(+1) → Mg_Si–Si_C(+4) + 2 e⁻", "binding_eV": {"HSE06": 4.88}}, {"fermi_level": "mid-gap", "reaction": "Mg_Si(-2) + Si_C(0) → Mg_Si–Si_C(-1) + e⁻", "binding_eV": {"HSE06": 0.41}}, {"fermi_level": "the conduction band's bottom", "reaction": "Mg_Si(-2) + Si_C(0) → Mg_Si–Si_C(-2)", "binding_eV": {"HSE06": -0.4}}], "between_neutral_defects_in_HSE06": {"binding_eV": {"HSE06": 1.61}, "with_their_carriers_in_the_crystal": []}, "further_apart_in_r2SCAN": {"charge": -2, "about": "Some pairings beyond nearest neighbours, on the nearest pair's kinds of site, each relaxed once at its spin, with no search. A negative energy means that it's bound more strongly.", "pairings": [{"sites_apart_Å": 3.15, "energy_above_the_nearest_pair_eV": {"r2SCAN": -0.81}}, {"sites_apart_Å": 3.61, "energy_above_the_nearest_pair_eV": {"r2SCAN": -0.52}}, {"sites_apart_Å": 4.4, "energy_above_the_nearest_pair_eV": {"r2SCAN": -0.37}}]}}, "stable_charges_in_HSE06": [4, 3, 0, -1, -2], "charge_transition_levels": [{"transition": "(+4/+3)", "above_valence_band_eV": {"HSE06": 0.68, "r2SCAN": 0.28, "r2SCAN_in_the_large_cell": 0.32}, "below_conduction_band_in_HSE06_eV": 2.46}, {"transition": "(+3/0)", "above_valence_band_eV": {"HSE06": 1.07, "r2SCAN": 0.62, "r2SCAN_in_the_large_cell": 0.6}, "below_conduction_band_in_HSE06_eV": 2.07}, {"transition": "(0/-1)", "above_valence_band_eV": {"HSE06": 1.48, "r2SCAN": 1.13, "r2SCAN_in_the_large_cell": 1.14}, "below_conduction_band_in_HSE06_eV": 1.66}, {"transition": "(-1/-2)", "above_valence_band_eV": {"HSE06": 2.38, "r2SCAN": 2.02, "r2SCAN_in_the_large_cell": 2.04}, "below_conduction_band_in_HSE06_eV": 0.76}], "levels_of_metastable_charges_between": [{"transition": "(+3/+2)", "above_valence_band_eV": {"HSE06": 1.23, "r2SCAN": 0.84}, "below_conduction_band_in_HSE06_eV": 1.91}, {"transition": "(+2/+1)", "above_valence_band_eV": {"HSE06": 1.17, "r2SCAN": 0.65}, "below_conduction_band_in_HSE06_eV": 1.97}, {"transition": "(+1/0)", "above_valence_band_eV": {"HSE06": 0.81, "r2SCAN": 0.36}, "below_conduction_band_in_HSE06_eV": 2.34}], "parts_alone": {"Mg_Si": {"stable_charges_in_HSE06": [1, 0, -1, -2], "charge_transition_levels": [{"transition": "(+1/0)", "above_valence_band_eV": {"HSE06": 0.32, "r2SCAN": 0.02, "r2SCAN_in_the_large_cell": 0.07}, "below_conduction_band_in_HSE06_eV": 2.82}, {"transition": "(0/-1)", "above_valence_band_eV": {"HSE06": 0.69, "r2SCAN": 0.43, "r2SCAN_in_the_large_cell": 0.44}, "below_conduction_band_in_HSE06_eV": 2.45}, {"transition": "(-1/-2)", "above_valence_band_eV": {"HSE06": 1.15, "r2SCAN": 0.88, "r2SCAN_in_the_large_cell": 0.84}, "below_conduction_band_in_HSE06_eV": 1.99}]}, "Si_C": {"stable_charges_in_HSE06": [1, 0], "charge_transition_levels": [{"transition": "(+1/0)", "above_valence_band_eV": {"HSE06": 0.3, "r2SCAN": 0.05, "r2SCAN_in_the_large_cell": 0.07}, "below_conduction_band_in_HSE06_eV": 2.84}]}}, "states": [{"method": "HSE06, with r²SCAN's change to the finer mesh in its energy", "charge": 4, "stable_for_fermi_levels_eV": [0.0, 0.68], "net_spin_μB": 0, "structure": "One Mg lies between the sites, with 3 C at 2.12 to 2.45 Å and 3 Si at 2.40 to 2.44 Å. One Si lies between the sites, with 4 C at 1.82 to 1.97 Å, 1 Mg at 2.40 Å and 3 Si at 2.45 to 2.50 Å. A 4-fold site of Si is empty, 1.43 Å from the Mg and 1.06 Å from the Si. A 4-fold site of C is empty, 1.07 Å from the Mg and 2.95 Å from the Si. The two empty sites are 1.89 Å apart. Those two atoms are 2.40 Å apart.", "energy_eV": {"HSE06": -1669.361}, "of_which_Kumagai_Oba_correction_eV": 2.717, "nearest_atoms": ["Mg 0.01 -0.62 0.68", "Si 0.00 0.24 -1.56", "C -1.58 1.08 -1.19", "C 1.57 1.08 -1.18", "C 0.00 -1.61 -1.20", "Si -0.01 2.01 2.06", "C 0.00 0.20 -3.53", "Si -1.87 -0.79 2.22", "Si 1.88 -0.81 2.23", "C 1.51 -2.42 1.37", "C -1.51 -2.41 1.36", "Si 1.67 1.15 -3.10", "Si -1.68 1.14 -3.11", "Si -0.01 -1.71 -3.12"]}, {"method": "HSE06, with r²SCAN's change to the finer mesh in its energy", "charge": 3, "stable_for_fermi_levels_eV": [0.68, 1.07], "net_spin_μB": 1, "structure": "One Si lies between the sites, with 4 C at 1.82 to 1.97 Å, 1 Mg at 2.39 Å and 3 Si at 2.45 to 2.49 Å. One Mg lies between the sites, with 3 C at 2.15 to 2.52 Å and 3 Si at 2.37 to 2.39 Å. A 4-fold site of Si is empty, 1.06 Å from the Si and 1.40 Å from the Mg. A 4-fold site of C is empty, 2.95 Å from the Si and 1.01 Å from the Mg. The two empty sites are 1.89 Å apart. Those two atoms are 2.39 Å apart. Its largest moments, in μB, are 0.27 on Si, 0.24 on Si and 0.14 on Mg.", "energy_eV": {"HSE06": -1668.678}, "of_which_Kumagai_Oba_correction_eV": 1.573, "nearest_atoms": ["Si 0.00 0.23 -1.57", "Mg 0.00 -0.56 0.69", "C -1.58 1.06 -1.18", "C 1.58 1.06 -1.18", "C 0.00 -1.62 -1.19", "Si 0.01 1.95 2.06", "C 0.00 0.18 -3.53", "Si 1.84 -0.74 2.19", "Si -1.84 -0.74 2.18", "Si 1.68 1.13 -3.10", "Si -1.68 1.13 -3.11", "Si -0.01 -1.73 -3.11", "C -1.53 -2.44 1.37", "C 1.53 -2.44 1.37"], "next_state_found": {"method": "HSE06, with r²SCAN's change to the finer mesh in its energy", "higher_by_eV": {"HSE06": 0.2}, "net_spin_μB": 1, "structure": "One Si lies between the sites, with 4 C at 1.81 to 1.99 Å, 1 Mg at 2.41 Å and 3 Si at 2.45 to 2.48 Å. One Mg lies between the sites, with 6 Si at 2.41 to 2.81 Å and 4 C at 2.41 to 2.55 Å. A 4-fold site of Si is empty, 1.03 Å from the Si and 1.45 Å from the Mg. A 4-fold site of C is empty, 2.92 Å from the Si and 1.00 Å from the Mg. The two empty sites are 1.89 Å apart. Those two atoms are 2.41 Å apart. Of the host's other atoms, these have drawn together: Si–Si from 3.08 to 2.53 Å and Si–Si from 3.08 to 2.53 Å. Its largest moments, in μB, are 0.39 on Si."}}, {"method": "HSE06, with r²SCAN's change to the finer mesh in its energy", "charge": 2, "stable_for_fermi_levels_eV": null, "net_spin_μB": 2, "structure": "One Si lies between the sites, with 4 C at 1.85 to 1.91 Å, 1 Mg at 2.28 Å and 3 Si at 2.42 to 2.43 Å. One Mg lies 0.74 Å from a 4-fold site of C, with 4 Si at 2.28 to 2.44 Å and 3 C at 2.54 to 2.55 Å. A 4-fold site of Si is empty, 1.14 Å from the Si and 1.14 Å from the Mg. Those two atoms are 2.28 Å apart. Its largest moments, in μB, are 0.32 on Mg, 0.32 on Si, 0.32 on Si and 0.31 on Si.", "energy_eV": {"HSE06": -1667.446}, "of_which_Kumagai_Oba_correction_eV": 0.76}, {"method": "HSE06, with r²SCAN's change to the finer mesh in its energy", "charge": 1, "stable_for_fermi_levels_eV": null, "net_spin_μB": 1, "structure": "One Mg lies between the sites, with 6 C at 1.97 to 2.59 Å and 5 Si at 2.32 to 2.54 Å. Of the host's other atoms, these have drawn apart: Si–Si from 1.89 to 2.48 Å and Si–Si from 1.89 to 2.46 Å. Its largest moments, in μB, are 0.18 on Si.", "energy_eV": {"HSE06": -1666.28}, "of_which_Kumagai_Oba_correction_eV": 0.215}, {"method": "HSE06, with r²SCAN's change to the finer mesh in its energy", "charge": 0, "stable_for_fermi_levels_eV": [1.07, 1.48], "net_spin_μB": 0, "structure": "One Mg lies 0.82 Å from a 4-fold site of Si, with 4 C at 2.02 to 2.25 Å and 4 Si at 2.46 to 2.54 Å. One Si lies on a 4-fold site of C, with 3 Si at 2.20 to 2.21 Å and 1 Mg at 2.46 Å. Those two atoms are 2.46 Å apart.", "energy_eV": {"HSE06": -1665.475}, "of_which_Kumagai_Oba_correction_eV": 0, "nearest_atoms": ["Mg 0.02 0.00 -1.23", "Si -0.02 0.00 1.23", "C 1.75 1.01 -1.06", "C -0.01 -2.01 -1.05", "C -1.73 0.99 -1.04", "Si 0.00 2.01 2.12", "Si -1.76 -1.01 2.12", "Si 1.74 -1.00 2.11", "C 0.00 0.00 -3.48", "Si 1.63 0.94 -2.94", "Si 0.00 -1.88 -2.93", "Si -1.62 0.93 -2.93"], "next_state_found": {"method": "HSE06, with r²SCAN's change to the finer mesh in its energy", "higher_by_eV": {"HSE06": 0.07}, "net_spin_μB": 0, "structure": "One Si lies 0.48 Å from a 4-fold site of C, with 3 Si at 2.23 to 2.24 Å, 1 Mg at 2.50 Å and 2 C at 2.80 to 2.82 Å. One Mg lies between the sites, with 3 C at 1.99 to 2.05 Å and 3 Si at 2.42 to 2.50 Å. A 4-fold site of Si is empty, 1.41 Å from the Si and 1.10 Å from the Mg. Those two atoms are 2.50 Å apart."}}, {"method": "HSE06, with r²SCAN's change to the finer mesh in its energy", "charge": -1, "stable_for_fermi_levels_eV": [1.48, 2.38], "net_spin_μB": 1, "structure": "One Mg lies 0.67 Å from a 4-fold site of Si, with 4 C at 2.03 to 2.42 Å and 4 Si at 2.40 to 2.64 Å. One Si lies on a 4-fold site of C, with 3 Si at 2.17 Å and 1 Mg at 2.40 Å. Those two atoms are 2.40 Å apart. Its largest moments, in μB, are 0.44 on Si.", "energy_eV": {"HSE06": -1663.999}, "of_which_Kumagai_Oba_correction_eV": 0.114, "nearest_atoms": ["Mg 0.01 0.00 -1.20", "Si -0.01 0.00 1.20", "C -1.76 1.01 -1.23", "C -0.01 -2.03 -1.23", "C 1.77 1.02 -1.23", "Si 0.00 2.00 2.02", "Si 1.74 -1.00 2.02", "Si -1.75 -1.01 2.02", "C 0.00 0.00 -3.62", "Si 1.62 0.93 -3.06", "Si 0.00 -1.86 -3.06", "Si -1.62 0.93 -3.06"], "next_state_found": {"method": "HSE06, with r²SCAN's change to the finer mesh in its energy", "higher_by_eV": {"HSE06": 0.24}, "net_spin_μB": 1, "structure": "One Mg lies 0.53 Å from a 4-fold site of Si, with 3 C at 2.03 Å and 1 Si at 2.37 Å. One Si lies on a 4-fold site of C, with 3 Si at 2.15 to 2.17 Å and 1 Mg at 2.37 Å. Those two atoms are 2.37 Å apart. Its largest moments, in μB, are 0.47 on Si and 0.11 on Mg."}}, {"method": "HSE06, with r²SCAN's change to the finer mesh in its energy", "charge": -2, "stable_for_fermi_levels_eV": [2.38, 3.14], "net_spin_μB": 0, "structure": "One Mg lies 0.61 Å from a 4-fold site of Si, with 4 C at 2.06 to 2.50 Å and 1 Si at 2.32 Å. One Si lies on a 4-fold site of C, with 3 Si at 2.15 Å and 1 Mg at 2.32 Å. Those two atoms are 2.32 Å apart.", "energy_eV": {"HSE06": -1661.619}, "of_which_Kumagai_Oba_correction_eV": 0.557, "nearest_atoms": ["Mg 0.00 0.00 -1.16", "Si 0.00 0.00 1.16", "C -1.78 1.02 -1.30", "C -0.01 -2.05 -1.30", "C 1.79 1.03 -1.30", "Si 0.00 1.96 2.03", "Si 1.70 -0.98 2.03", "Si -1.71 -0.99 2.02", "C 0.00 0.00 -3.66"], "next_state_found": {"method": "HSE06", "higher_by_eV": {"HSE06": 0.42}, "net_spin_μB": 0, "structure": "One Mg lies 0.50 Å from a 4-fold site of Si, with 3 C at 2.05 to 2.06 Å and 1 Si at 2.29 Å. One Si lies on a 4-fold site of C, with 3 Si at 2.13 to 2.15 Å and 1 Mg at 2.29 Å. Those two atoms are 2.29 Å apart."}}], "search": {"charges_tried": [-4, -3, -2, -1, 0, 1, 2, 3, 4, 5, 6], "r2SCAN_relaxations_in_the_small_cell": 651, "r2SCAN_relaxations_in_the_main_cell": 50, "HSE06_relaxations": 31}, "host_crystal": {"lattice": "relaxed in r²SCAN", "primitive_cell_Å": ["3.0775 0.0000 0.0000", "-1.5388 2.6652 0.0000", "0.0000 0.0000 10.0765"], "atoms_Å": ["Si 0.0000 0.0000 10.0762", "Si 0.0000 0.0000 5.0380", "Si 0.0000 1.7768 2.5194", "Si 1.5388 0.8884 7.5577", "C 0.0000 0.0000 1.8885", "C 0.0000 0.0000 6.9268", "C 0.0000 1.7768 4.4143", "C 1.5388 0.8884 9.4526"], "static_permittivity_in_r2SCAN_xx_yy_zz": [9.7, 9.7, 10.4], "supercells": {"small": {"atoms": 96, "nearest_image_Å": 10.7}, "main": {"atoms": 160, "nearest_image_Å": 12.3, "matrix": [[0, 4, 0], [2, -1, -1], [-5, -2, 0]], "k_point": [0.188, 0.145, 0.25]}, "large": {"atoms": 320, "nearest_image_Å": 15.9}}}, "notes_on_the_results": {"notes_with_values_in_HSE06_unless_they_name_another_method": ["Mg_Si–Si_C(+4) has a charge correction of 2.7 eV, so its energy is less sure."]}, "run_times": ["search of many r²SCAN relaxations, four at a time, in the small cell, 14 runs (96 atoms): 590 to 1,270 s each on 16 vCPUs (AMD EPYC).", "r²SCAN relaxation, in the main cell, 54 runs: 28 to 143 s each on 8 vCPUs (AMD EPYC).", "HSE06 band edges, in the primitive cell (8 atoms): 8 s on 32 vCPUs (AMD EPYC).", "r²SCAN band edges, in the primitive cell, 2 runs (8 atoms): 6 to 10 s each on 32 vCPUs (AMD EPYC).", "HSE06 relaxation, in the main cell, 32 runs: 5 to 18 s each on one H100.", "r²SCAN single point, in the main cell on 2×2×2 k-points, 36 runs: 34 to 90 s each on 16 vCPUs (AMD EPYC, Intel Xeon).", "r²SCAN single point, in the main cell, 13 runs: 18 to 52 s each on 8 vCPUs (AMD EPYC).", "r²SCAN relaxation, in the large cell: 31 s on 32 vCPUs (AMD EPYC).", "r²SCAN relaxation, in the large cell, 5 runs: 5 to 7 s each on one H100."]}